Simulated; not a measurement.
{"material": "amorphous SiO₂/largely crystalline HfO₂ with an oxide layer of Ba, at 3.6×10¹⁴ cations/cm²", "family": "thinner and thicker dipole layers between amorphous silica and largely crystalline hafnia", "design": {"dopant": "Ba", "codopant": null, "share": 50, "cations": 4}, "added_cations_1e14_per_cm2": {"Ba": 3.63}, "method": "Learned potentials made this structure. NEP89 quenched the two films, and PET-MAD relaxed them, and then, with every mass set to 25 u, melted the middle of the stack at 5000 K, held it at 3200 K for 4.5 ps, cooled it to 1400 K in 9 ps and then to 100 K, and relaxed it. r²SCAN at 500 eV (PAW, Γ point, dipole correction) then relaxed it for up to 12 steps, towards 0.12 eV/Å. Atoms tagged 0 stayed where the potentials put them, and those tagged 2 moved as one body. The undoped stacks' and crystalline oxides' values were calculated beforehand in the DFT code, with the same PAW files. A threshold shift is the vacuum step of a blank, which is the same stack with a layer of HfO₂, less this stack's. The blank's layer has as many cations as this one. What HSE06 adds to the blank is taken from a blank with eight. No cell was tested for whether bonds still join the silica to the hafnia.", "check_against_measurements": "At this dose the method failed its check. With La, Al and Y, mean shifts from the blank were 0.165 V off, where predicting no shift gives 0.166, though the three came out in the measured order. From the stack with no layer, which wasn't the check's zero, they were 0.05 V off. The measured values were interpolated or scaled from other doses, and the other elements and quantities are unchecked at this one. No measured shift was compared for Ba.", "limits": "There is no silicon channel, gate metal or fixed charge, and the layer was put at the interface by hand. The potentials have no explicit long-range electrostatics. PET-MAD's energies favour large dipoles more than r²SCAN's do, so it probably exaggerates differences between layers. The slab's free faces can set its gap. The melt's height is fixed by an assumed volume for each oxide, which the added thickness mostly repeats.", "note": "This is one small glass. Its step scatters from glass to glass by 0.6 to 1.2 V, depending on the layer, so only the mean of many is a prediction. A state's shares are as the DFT code divides it among the atoms, and another division would give other shares.", "zero_of_the_shifts": "The blank only adds HfO₂ to HfO₂, which should shift nothing, yet its vacuum step lies 0.21 ± 0.05 V from that of the stack with no layer, for an unknown cause. So the zero of these shifts is unsure by about that much, and those from the blank were mostly more negative than the measured ones.", "threshold_shift_of_all_cells_V": {"mean": -0.871, "standard_error": 0.087, "cells": 127, "mean_from_the_stack_with_no_layer": -0.658}, "r2SCAN": {"vacuum_step_hafnia_less_silica_eV": -1.691, "slab_gap_eV": 3.799, "highest_filled_state_shares": {"O": 0.94, "Si": 0.03, "Hf": 0.01, "Ba": 0.02}, "lowest_empty_state_shares": {"O": 0.42, "Si": 0.0, "Hf": 0.58, "Ba": 0.0}, "threshold_shift_V": 1.028, "largest_force_left_eV_per_angstrom": 0.084, "dopants": {"Ba": {"effective_coordination_number": 5.67, "oxygen_bond_angstrom": 2.724, "share_of_its_oxygens_on_Si": 0.55, "share_of_its_oxygens_on_Hf": 0.7}}, "Si_O_Si_bridges": 44, "oxygens_on_one_Si": 8, "O_O_bonds": 0}, "structure_from_the_learned_potentials": {"cell_angstrom": [10.5, 10.5, 28.0], "elements": "O Si Si O Si Si O O O O O O O O Si Si O Si O O Si O Si O O O O O O O O O Si Si Si Si O Si O O O O O O O O O Si Si Si O O Si O Si Si Si O O Si O Si O O O O O O O O Si O O O O Hf O Hf Hf O O Hf O O Hf O O O O O O O O O Hf O O O O Hf Hf O Hf Hf Hf O O Hf O Hf O O Hf Hf Hf O Hf O Hf Hf O Hf O O O O O O O O O O O O Hf O O Hf O O Hf Hf O O O Ba Ba O Ba O O Ba", "tags": "00111101010010011110101010000111100000111001111110000100010111100000100121211221211121122222111212121221122221222221121211111112212111122221121211111111", "positions_angstrom": [[3.792, 8.636, 7.851], [7.759, 6.128, 6.118], [9.652, 0.903, 9.512], [7.147, 8.91, 11.401], [10.424, 8.7, 9.03], [1.422, 10.188, 11.015], [2.529, 9.743, 5.922], [3.953, 5.359, 10.026], [0.84, 8.974, 7.726], [9.666, 7.302, 9.227], [9.82, 1.981, 8.254], [0.315, 0.647, 6.234], [0.813, 8.787, 10.393], [5.934, 2.507, 5.828], [5.158, 8.145, 8.593], [7.296, 0.076, 11.444], [7.86, 3.721, 12.189], [3.182, 1.169, 9.337], [3.798, 1.96, 13.111], [5.305, 6.587, 8.21], [1.084, 3.997, 13.714], [7.894, 6.068, 7.729], [4.89, 5.495, 11.346], [7.062, 10.428, 5.782], [6.68, 3.011, 9.874], [6.581, 5.103, 5.67], [7.075, 1.338, 7.98], [5.059, 8.904, 5.545], [7.426, 7.683, 5.709], [4.971, 8.444, 10.143], [5.084, 9.382, 12.848], [6.078, 0.607, 10.506], [7.471, 4.172, 10.684], [0.003, 4.905, 6.257], [1.467, 10.311, 7.007], [2.9, 5.617, 6.051], [6.392, 8.9, 7.85], [5.436, 4.038, 6.136], [4.284, 4.276, 12.23], [5.011, 6.91, 12.138], [8.558, 0.916, 10.753], [0.161, 3.307, 6.104], [8.515, 2.015, 5.931], [6.41, 5.365, 10.827], [1.034, 2.803, 14.843], [0.534, 0.921, 10.37], [3.206, 2.47, 10.374], [8.471, 4.097, 13.668], [6.095, 1.623, 9.238], [7.073, 1.446, 6.362], [10.377, 5.223, 7.856], [4.625, 1.343, 8.56], [3.629, 8.592, 6.216], [8.741, 4.839, 9.902], [6.535, 8.962, 6.211], [9.963, 1.967, 6.634], [4.356, 5.309, 8.475], [1.733, 3.376, 12.333], [9.2, 5.596, 5.536], [3.264, 2.927, 11.968], [2.906, 10.441, 10.388], [5.552, 8.412, 11.662], [9.361, 9.916, 8.92], [1.372, 5.433, 5.583], [4.016, 4.548, 5.464], [2.956, 5.472, 7.677], [5.168, 4.098, 7.751], [2.117, 0.875, 8.081], [10.038, 4.412, 13.333], [3.246, 7.139, 5.644], [9.157, 5.873, 8.709], [7.341, 0.415, 13.03], [4.377, 7.559, 22.536], [1.842, 5.359, 14.07], [0.879, 10.373, 22.491], [6.256, 9.854, 14.519], [4.487, 0.08, 18.514], [0.879, 3.753, 21.001], [4.379, 9.005, 21.014], [6.2, 8.454, 17.402], [6.131, 5.168, 20.519], [2.39, 5.535, 18.36], [0.637, 8.959, 15.321], [6.796, 0.602, 16.116], [4.378, 3.752, 21.003], [9.538, 3.89, 16.895], [7.471, 6.031, 17.742], [6.131, 10.418, 20.529], [0.878, 5.119, 22.476], [7.876, 10.372, 22.49], [7.881, 5.12, 22.476], [2.629, 5.167, 20.52], [7.892, 3.94, 18.954], [7.598, 8.481, 14.766], [3.148, 1.517, 18.733], [7.876, 2.315, 22.532], [2.538, 7.361, 17.091], [7.876, 7.56, 22.534], [7.91, 5.46, 14.35], [6.128, 6.415, 22.106], [7.552, 6.772, 15.811], [4.376, 2.313, 22.534], [0.879, 9.007, 21.016], [0.919, 2.849, 17.008], [9.744, 0.369, 18.523], [2.629, 2.638, 20.719], [9.629, 7.892, 20.724], [7.878, 9.006, 21.015], [9.627, 10.419, 20.534], [7.952, 2.494, 16.676], [6.128, 7.892, 20.723], [2.628, 10.419, 20.532], [9.628, 6.414, 22.106], [9.627, 1.171, 22.115], [2.628, 6.414, 22.106], [9.848, 1.291, 16.65], [9.412, 5.324, 18.282], [0.878, 2.315, 22.53], [6.489, 10.306, 18.126], [6.128, 1.168, 22.113], [2.219, 4.455, 16.773], [0.625, 7.998, 17.047], [1.019, 1.452, 18.68], [2.762, 1.819, 16.846], [0.872, 4.008, 18.863], [5.528, 6.363, 15.631], [7.872, 1.348, 18.365], [9.627, 2.64, 20.72], [4.382, 10.371, 22.488], [9.533, 6.802, 16.538], [4.379, 5.118, 22.476], [4.456, 6.047, 18.22], [0.609, 6.49, 18.549], [0.477, 9.266, 18.551], [4.559, 7.646, 16.721], [9.629, 5.167, 20.518], [6.126, 2.639, 20.72], [7.877, 3.754, 21.001], [2.629, 7.893, 20.724], [4.26, 3.367, 18.916], [6.029, 4.714, 18.365], [2.628, 1.17, 22.114], [8.119, 9.388, 18.902], [0.878, 7.559, 22.535], [1.247, 10.036, 12.587], [0.364, 7.291, 13.376], [2.736, 0.221, 14.604], [6.248, 3.551, 16.764], [9.772, 0.678, 14.063], [4.56, 9.213, 15.452], [8.252, 2.818, 14.634], [4.165, 4.026, 15.065]]}, "structure_after_r2SCAN": {"cell_angstrom": [10.5, 10.5, 28.0], "elements": "O Si Si O Si Si O O O O O O O O Si Si O Si O O Si O Si O O O O O O O O O Si Si Si Si O Si O O O O O O O O O Si Si Si O O Si O Si Si Si O O Si O Si O O O O O O O O Si O O O O Hf O Hf Hf O O Hf O O Hf O O O O O O O O O Hf O O O O Hf Hf O Hf Hf Hf O O Hf O Hf O O Hf Hf Hf O Hf O Hf Hf O Hf O O O O O O O O O O O O Hf O O Hf O O Hf Hf O O O Ba Ba O Ba O O Ba", "tags": "00111101010010011110101010000111100000111001111110000100010111100000100121211221211121122222111212121221122221222221121211111112212111122221121211111111", "positions_angstrom": [[3.792, 8.636, 7.851], [7.759, 6.128, 6.118], [9.658, 0.918, 9.5], [7.224, 8.978, 11.334], [10.415, 8.702, 9.016], [1.445, 10.195, 10.956], [2.529, 9.743, 5.922], [3.933, 5.449, 10.02], [0.84, 8.974, 7.726], [9.651, 7.311, 9.225], [9.82, 1.981, 8.254], [0.315, 0.647, 6.234], [0.838, 8.794, 10.348], [5.934, 2.507, 5.828], [5.158, 8.145, 8.593], [7.314, 0.145, 11.402], [7.763, 3.839, 12.158], [3.185, 1.199, 9.305], [3.838, 2.015, 12.911], [5.305, 6.587, 8.21], [1.175, 4.196, 13.489], [7.894, 6.068, 7.729], [4.959, 5.588, 11.273], [7.062, 10.428, 5.782], [6.656, 3.054, 9.843], [6.581, 5.103, 5.67], [7.075, 1.338, 7.98], [5.059, 8.904, 5.545], [7.426, 7.683, 5.709], [4.998, 8.474, 10.138], [5.202, 9.458, 12.801], [6.077, 0.652, 10.493], [7.452, 4.228, 10.625], [0.003, 4.905, 6.257], [1.467, 10.311, 7.007], [2.9, 5.617, 6.051], [6.392, 8.9, 7.85], [5.436, 4.038, 6.136], [4.457, 4.303, 12.12], [5.12, 6.961, 12.126], [8.567, 0.992, 10.719], [0.161, 3.307, 6.104], [8.515, 2.015, 5.931], [6.436, 5.473, 10.641], [1.23, 2.974, 14.59], [0.545, 0.928, 10.346], [3.215, 2.557, 10.235], [8.581, 4.228, 13.53], [6.088, 1.655, 9.221], [7.073, 1.446, 6.362], [10.377, 5.223, 7.856], [4.625, 1.343, 8.56], [3.629, 8.592, 6.216], [8.776, 4.828, 9.891], [6.535, 8.962, 6.211], [9.963, 1.967, 6.634], [4.356, 5.309, 8.475], [1.877, 3.629, 12.125], [9.2, 5.596, 5.536], [3.348, 3.037, 11.807], [2.937, 10.489, 10.382], [5.637, 8.467, 11.631], [9.358, 9.924, 8.929], [1.372, 5.433, 5.583], [4.016, 4.548, 5.464], [2.956, 5.472, 7.677], [5.168, 4.098, 7.751], [2.117, 0.875, 8.081], [10.113, 4.407, 13.02], [3.246, 7.139, 5.644], [9.157, 5.873, 8.709], [7.389, 0.53, 12.969], [4.705, 7.597, 22.175], [1.773, 5.618, 13.882], [1.208, 10.411, 22.13], [6.495, 9.892, 14.458], [4.795, 0.047, 18.182], [1.207, 3.791, 20.64], [4.708, 9.043, 20.653], [6.652, 8.57, 16.82], [6.46, 5.206, 20.158], [2.695, 5.618, 18.05], [0.736, 9.196, 15.206], [7.066, 0.715, 15.926], [4.707, 3.79, 20.642], [9.889, 4.065, 16.597], [7.766, 6.195, 17.575], [6.459, 10.456, 20.168], [1.206, 5.157, 22.115], [8.205, 10.41, 22.13], [8.209, 5.158, 22.115], [2.958, 5.205, 20.159], [8.187, 3.955, 18.535], [7.967, 8.595, 14.44], [3.476, 1.542, 18.382], [8.205, 2.353, 22.171], [2.818, 7.405, 16.744], [8.205, 7.598, 22.174], [8.169, 5.653, 14.179], [6.456, 6.453, 21.745], [7.801, 6.997, 15.648], [4.705, 2.351, 22.173], [1.207, 9.045, 20.655], [1.237, 2.959, 16.7], [10.1, 0.412, 18.184], [2.958, 2.676, 20.358], [9.957, 7.93, 20.364], [8.207, 9.044, 20.654], [9.956, 10.457, 20.174], [8.272, 2.705, 16.593], [6.456, 7.93, 20.362], [2.956, 10.457, 20.171], [9.956, 6.452, 21.745], [9.955, 1.209, 21.754], [2.957, 6.452, 21.745], [10.114, 1.472, 16.406], [9.711, 5.468, 17.972], [1.207, 2.353, 22.17], [6.842, 10.363, 17.833], [6.456, 1.206, 21.752], [2.576, 4.539, 16.464], [0.928, 8.075, 16.783], [1.364, 1.494, 18.349], [3.09, 1.892, 16.514], [1.222, 4.065, 18.536], [5.787, 6.404, 15.467], [8.205, 1.372, 18.159], [9.956, 2.678, 20.36], [4.711, 10.409, 22.127], [9.794, 6.925, 16.3], [4.708, 5.156, 22.116], [4.743, 6.237, 18.053], [0.922, 6.562, 18.279], [0.863, 9.318, 18.317], [4.827, 7.725, 16.488], [9.958, 5.205, 20.158], [6.455, 2.677, 20.359], [8.206, 3.792, 20.641], [2.958, 7.931, 20.363], [4.586, 3.436, 18.569], [6.292, 4.87, 18.036], [2.957, 1.208, 21.753], [8.46, 9.383, 18.533], [1.207, 7.597, 22.174], [1.252, 10.028, 12.516], [0.19, 7.439, 13.21], [2.914, 0.188, 14.341], [6.507, 3.671, 16.49], [9.882, 0.855, 13.864], [4.728, 9.31, 15.305], [8.417, 2.978, 14.533], [4.462, 3.951, 14.825]]}, "run_times": ["melt and quench of 2 cells with the learned potential PET-MAD, 64 runs (152 atoms): 2,449 to 5,325 s each on 4 vCPUs (AMD EPYC, Intel Xeon).", "r²SCAN relaxation, 127 runs (152 atoms): 85 to 1,193 s each on 16 vCPUs (AMD EPYC, Intel Xeon).", "HSE06 single point, 4 runs (152 atoms): 328 to 542 s each on 16 vCPUs (AMD EPYC)."]}